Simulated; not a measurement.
{"film": "amorphous In–Ga–Zn oxide (In:Ga:Zn = 2:2:1)", "defect": "one added H", "method": "Plane-wave PAW DFT in VASP 6.6.1, with the potentials In_d, Ga_d_GW, Zn, O and H, at 450 eV, in a periodic amorphous cell of about 72 metal atoms, made self-consistent at the one k-point (¼, ¼, ¼). Each run begins with a rough one in PBEsol, which in a charged cell gives a BRMIX warning, as it starts from neutral atoms. Every run is a single point at a structure that r²SCAN relaxed in our DFT code, in a cell that a learned potential had quenched. A defect's structure is a minimum from a search about one site. It needn't be the lowest there, nor its charge the stable one. The cell has one defect for about 100 O, and a uniform background cancels any charge. Its O are matched to the perfect film's by the least movement, which also names any vacant site, and a distance from the defect is from the nearest of that site and its H. r²SCAN and LAK are meta-GGAs, and HSE06 is a screened hybrid. A quadrupole coupling, as NMR sees it, is C_Q = eQV_zz/h, where V_zz is the largest principal value in size of the electric field gradient at the nucleus, with the atoms at rest and no spin. η is that tensor's asymmetry, from 0 to 1, and near 1 the sign of C_Q means little. Q is 2.85783 for ²H, −25.58 for ¹⁷O, 772 for ¹¹⁵In, 107 for ⁷¹Ga and 122 for ⁶⁷Zn, in mb (Pyykkö, Mol. Phys. 116, 1328, 2018), the last good to 8%. The cores are frozen, so their polarisation is left out. The atoms described are any H, any hydroxyl's O, the nearest metal to any H on metal and, where electrons are trapped, the nearby metal or pair of metals whose spheres gain most s electrons in r²SCAN. Beside an H, those must also match the metals that hold the electrons in our DFT code. If that leaves no O or no metal, the most changed one is added, which is that within 4 Å whose 1s level the defect moves most, up or down. In, Ga and Zn count as bonded to O within 2.65, 2.35 and 2.5 Å, and to H within 2.45, 2.2 and 2.25, and H to O within 1.3.", "film's_making": "The film is modelled by 8 cubic, periodic and stoichiometric cells of 168 atoms, with no surface and no hydrogen of their own. A learned potential cooled each from a melt, at 10 K/ps from 1,900 to 700 K, at no pressure. r²SCAN relaxed the cells to zero pressure, though a cube keeps a shear stress of about 1 GPa, and aged them: it put a vacancy (neutral, and +2) or a proton at each O, or a hydride beside each metal atom, relaxed, undid that and relaxed again, and kept any form that was over 0.04 eV lower with no O–O or metal–metal bond. A wider search can still find lower ones. A sputtered or ALD film isn't made so, and its structure may differ.", "known_errors": "Against PySCF's r²SCAN with all electrons in 11 small molecules, the gradients at In, Ga and Zn were on average 10 to 12% too small with the usual potentials, and 2 to 4% with semicore ones, which free the next s and p shells. With either they were about 4% too small at O, and 3% too large at H. In four cells of amorphous InGaZnO₄, semicore potentials raised In's by 10%, Ga's by 9% and Zn's by 4%. No value here is corrected for that. In five defects' cells with the usual potentials, a cutoff of 600 eV or four k-points moved an element's in r²SCAN by under 1% on average. No larger cell was tried, and no second code has repeated a film.", "lab_check": "Against seven measured couplings of Zn, Ga and O in crystalline oxides and hydroxides, r²SCAN's median miss was 20%, which misses our bar of 15%, LAK's 20% and HSE06's 18%. r²SCAN's were 20 to 26% too small at three Ga, 43% at the one Zn, and up to 17% too large at three O. With semicore potentials, which we tried afterwards, its median miss was 18%. We found none at In or H, or in a film.", "series": "Quadrupole couplings: added H atoms in amorphous In–Ga–Zn oxide (In:Ga:Zn = 2:2:1)", "cell": {"name": "cell 5, site 84", "atoms_with_no_defect": "In28 Ga28 Zn14 O98", "side_Å": 12.82, "film's_density_g/cm³": 5.88}, "charge": "−1", "hydrogen_is": "H on metal", "atoms_within_4_Å_of_the_defect_or_described_below,_by_their_numbers_in_this_cell,_xyz_in_Å": "H 168: 0.00 0.00 0.00; Zn 58: -1.33 -1.15 0.03; In 13: 0.30 1.10 -1.44; O 101: 0.29 -1.80 1.29; O 141: -1.79 0.23 -1.59; Ga 49: 0.83 -0.39 2.32; O 73: 2.31 0.09 -1.23; O 84: 1.90 0.97 1.67; O 149: 0.22 2.72 -0.15; O 117: -0.53 0.87 2.61; O 116: -0.53 -2.36 -1.75; Ga 34: 2.91 1.09 0.18; O 104: -2.62 -0.98 1.57; O 79: 0.53 -0.32 -3.15; In 10: 1.42 -1.98 -2.12; In 6: 0.53 2.67 1.97; Ga 32: -1.30 -0.72 -3.23; Ga 51: 1.04 -3.39 0.92; Ga 50: -2.16 0.12 2.99; O 142: -2.85 2.62 0.28; Ga 43: -1.38 3.61 -0.34; O 156: -2.54 -2.94 -0.33; In 15: -3.53 1.36 -1.14", "about_this_form": ["This form came from a search for H on metal, which usually isn't the lowest at this charge: in r²SCAN a hydroxyl beside a metal–metal bond is often lower."], "nuclei": [{"nucleus": "²H of atom 168", "is": "an H on metal", "neighbours_(and_how_many_O_each_metal_has)": "Zn at 1.76 Å (5 O), In at 1.83 Å (5 O); nearest O at 2.23 and 2.40 Å", "C_Q_MHz": {"r²SCAN": 0.052, "LAK": 0.053, "HSE06": 0.053}, "η": {"r²SCAN": 0.62, "LAK": 0.63, "HSE06": 0.61}}, {"nucleus": "¹⁷O of atom 141", "is": "the most changed O within 4 Å", "neighbours_(and_how_many_O_each_metal_has)": "Ga at 1.95 Å (6 O), In at 2.12 Å (5 O), Zn at 2.18 Å (5 O), In at 2.27 Å (5 O)", "from_the_defect_Å": 2.4, "in_the_perfect_film": "Zn at 2.00 Å (4 O), Ga at 2.12 Å (6 O), In at 2.15 Å (5 O), In at 2.17 Å (5 O)", "moved_from_there_Å": 0.4, "in_the_perfect_film_in_r²SCAN": {"C_Q_MHz": 1.54, "η": 0.84}, "C_Q_MHz": {"r²SCAN": -2.84, "LAK": -2.71, "HSE06": -3.02}, "η": {"r²SCAN": 0.61, "LAK": 0.65, "HSE06": 0.58}}, {"nucleus": "⁶⁷Zn of atom 58", "is": "the nearest metal to an H on metal", "neighbours": "O at 2.02, 2.15, 2.18, 2.19 and 2.29 Å; H at 1.76 Å; nearest metal Ga at 3.05 Å", "from_the_defect_Å": 1.76, "in_the_perfect_film": "O at 1.97, 2.00, 2.02 and 2.04 Å; nearest metal Ga at 3.03 Å", "moved_from_there_Å": 0.17, "in_the_perfect_film_in_r²SCAN": {"C_Q_MHz": -11.2, "η": 0.52}, "C_Q_MHz": {"r²SCAN": -11.5, "LAK": -12.1, "HSE06": -12.0}, "η": {"r²SCAN": 0.54, "LAK": 0.55, "HSE06": 0.55}}], "other_atoms_within_4_Å": {"columns": "the atom (and its neighbours), its distance from the defect in Å, C_Q in MHz in the perfect film in r²SCAN, the same here in r²SCAN, LAK and HSE06, and η here in r²SCAN", "rows": ["In 13 (5 O and 1 H, was 5 O) 1.83 -225 235 236 248 0.12", "O 101 (Ga2Zn) 2.23 5.61 5.61 5.27 5.80 0.80", "Ga 49 (4 O) 2.50 -10.2 -13.3 -13.4 -13.9 0.63", "O 73 (In2GaZn) 2.62 2.88 2.66 2.45 2.79 0.92", "O 84 (InGa2) 2.71 5.11 5.45 5.17 5.59 0.62", "O 149 (In2Ga) 2.74 5.26 4.67 4.28 4.91 0.24", "O 117 (InGa2) 2.80 5.38 5.68 5.33 5.91 0.07", "O 116 (InGa2Zn, was InGa2) 2.98 4.45 2.91 -2.72 3.10 0.96", "Ga 34 (4 O) 3.11 27.7 27.0 27.0 27.9 0.11", "O 104 (GaZn2) 3.21 2.89 3.08 2.84 3.21 0.62", "O 79 (In2GaZn) 3.21 1.78 1.98 -1.88 2.03 0.91", "In 10 (6 O) 3.23 -362 -377 -375 -397 0.73", "In 6 (6 O) 3.36 -133 129 128 136 0.88", "Ga 32 (6 O) 3.55 -24.7 -22.7 -23.0 -23.5 0.18", "Ga 51 (4 O) 3.67 9.6 13.6 13.6 14.2 0.86", "Ga 50 (4 O) 3.69 -7.0 -7.5 -7.5 -7.8 0.32", "O 142 (In2Ga) 3.88 4.80 4.90 4.50 5.19 0.42", "Ga 43 (5 O) 3.88 -12.7 16.0 16.1 16.5 0.64", "O 156 (InGaZn2) 3.90 -1.62 -2.35 -2.25 -2.41 0.81", "In 15 (5 O) 3.95 -214 -239 -237 -250 0.74"]}, "run_times": ["r²SCAN ground state, with core levels and field gradients, in VASP, 2 runs (168 to 169 atoms): 591 to 824 s each on 16 vCPUs (AMD EPYC, Intel Xeon).", "LAK ground state, with core levels and field gradients, in VASP (169 atoms): 450 s on 16 vCPUs (AMD EPYC).", "HSE06 ground state, with core levels and field gradients, in VASP (169 atoms): 3,339 s on 16 vCPUs (AMD EPYC)."]}